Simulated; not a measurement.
{"formula": "K4Ac3BiO8", "space_group": "R-3m", "property": "refractive index and optical absorption", "method": {"name": "r²SCAN with spin–orbit coupling, by independent particles, with the shift that would give HSE06's gap without the coupling, and without excitons, local fields or phonons", "program": "dft", "known_error": "In our tests it missed 15 measured gaps of compounds of Tl, Pb or Bi by 0.4 eV on average, mostly too low, and eight refractive indices were 4% too high."}, "notes": ["Each transition is smeared by 0.1 eV, which limits how well an onset is placed.", "The remaining notes are on the crystal's structure and ground state.", "With spin–orbit coupling a gap in r²SCAN is usually too narrow, so it needn't be nearer the real one than the gap without."], "values": {"refractive_index_at_long_wavelengths": 1.98, "electronic_permittivity": 3.9, "refractive_index_at_589_nm": 2.05, "refractive_index_at_589_nm_by_polarisation": {"across c": 2.09, "along c": 1.95}, "birefringence_at_long_wavelengths": 0.126, "birefringence_at_589_nm": 0.147, "abbe_number": 18, "onset_of_direct_absorption_at_1_per_μm_eV": 3.79, "onset_above_band_gap_eV": 0.0, "onset_of_direct_absorption_at_10_per_μm_eV": 3.79, "direct_absorption_at_589_nm_per_μm": 0, "efficiency_of_an_ideal_solar_cell_0.5_μm_thick_by_direct_absorption_percent": 0.3}, "structure": {"cell": {"a": 7.564, "c": 18.799}, "sites": [["K", "3a", 0, 0, 0], ["K", "9e", 0.5, 0, 0], ["Bi", "3b", 0, 0, 0.5], ["Ac", "9d", 0.5, 0, 0.5], ["O", "6c", 0, 0, 0.2328], ["O", "18h", 0.1631, 0.8369, 0.5667]], "relaxed_in": "r²SCAN", "starting_structure": "a calculated one from the Alexandria database"}, "ground_state": {"method": "r²SCAN", "program": "dft", "energy_above_hull_meV_per_atom": 53, "magnetic_order": "none"}, "notes_on_the_results": {"notes": ["Every transition is moved up by 0.61 eV, which without the coupling would make the least direct gap 4.57 eV, as in HSE06. The coupling narrows r²SCAN's least direct gap by 0.78 eV, to 3.18 eV, which the shift makes 3.79 eV. The band gap is taken as 3.79 eV too, since the change in r²SCAN's would leave the one in HSE06 at 3.81 eV, above that direct gap. The calculated cell is nearly 4 copies of a smaller one, whose bands it folds together, so the least direct gap here may be an indirect gap of that smaller cell.", "Up to 11 eV, the mean ε₂, smoothed by 0.1 eV, has 5 peaks, of which the lowest in energy and the most prominent are 2.3 at 3.9 eV, 4.3 at 5.2 eV, 3.5 at 5.7 eV and 3.5 at 6.4 eV.", "Without the coupling, by the same functional and shift, absorption would reach 1 per μm at 4.57 eV, which is 0.14 eV above its band gap of 4.43 eV; the index at 589 nm would be 2.01; the Abbe number would be 23.2; a film's efficiency would be 0.0%.", "The remaining notes are on the crystal's structure and ground state.", "Without spin–orbit coupling, a wide gap in r²SCAN of an oxide of Bi is typically within about 10% of the measured edge of absorption."]}, "run_times": {"this_property": ["HSE06 single point with band energies (16 atoms, 16 k-points, bands at 4 k-points): 40 s on 16 vCPUs (Intel Xeon).", "r²SCAN+SOC single point with band energies (16 atoms, 3×3×3 k-mesh, with a search for the band edges over many further k-points): 5.9 min on 16 vCPUs (Intel Xeon).", "r²SCAN+SOC single point with independent-particle optics (16 atoms, 50 k-points, 3,200-point k-mesh for the optics, 194 empty bands): 60 min on 32 vCPUs (Intel Xeon).", "r²SCAN single point with independent-particle optics (16 atoms, 50 k-points, 3,200-point k-mesh for the optics, 97 empty bands): 6.0 min on 16 vCPUs (Intel Xeon).", "r²SCAN single point with independent-particle optics (16 atoms, 4×4×4 k-mesh, 97 empty bands, k·p interpolation between the k-points): 22 min on 4 vCPUs (Intel Xeon).", "Together these used 37 vCPU-hours."]}}